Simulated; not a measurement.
{"formula": "SnSe", "space_group": "Pnma", "property": "lattice thermal conductivity", "of": {"temperature_K": 600}, "method": {"name": "the phonons' Boltzmann equation with three-phonon, four-phonon and isotope scattering, and wave-like tunnelling between branches, on forces from r²SCAN+rVV10", "program": "The DFT code, phono3py 4.13 and FourPhonon 1.3, with our own scripts for the force constants", "known_error": "In our tests near 300 K, some in PBEsol, crystals that were too anharmonic for this method or had imaginary modes came out at 0.3 to 4 times the measured value."}, "notes": ["Wavevectors q are in the reciprocal axes of the conventional cell.", "The values leave out spin–orbit coupling."], "caution": "Some of these results are doubtful; see the notes after them.", "values": {"conductivity_W_per_m_K": null}, "structure": {"cell": {"a": 11.528, "b": 4.121, "c": 4.576}, "sites": [["Sn", "4c", 0.1179, 0.25, 0.1161], ["Se", "4c", 0.3536, 0.25, 0.0145]], "relaxed_in": "r²SCAN+rVV10", "starting_structure": "a calculated one from the Materials Project"}, "ground_state": {"method": "r²SCAN+rVV10", "program": "dft", "energy_above_hull_meV_per_atom": 0, "magnetic_order": "none"}, "notes_on_the_results": {"notes": ["The conductivity isn't settled at 600 K, since in displacements as large as thermal motion's the cubic forces are 31.3% of the harmonic ones, and we trust this perturbation theory only up to 30%. The fitted force constants give no imaginary phonon.", "The solution itself came to 0.83 W/(m K), as a mean over directions. That and the figures below may be far off, and count as no values. In our tests, crystals that were too anharmonic mostly came out at 0.4 to 0.9 times their measured conductivities, but CuI at 4 times. The force constants were fitted to the forces in 140 randomly displaced supercells, with Born charges found by perturbation theory with r²SCAN.", "By direction, the solution came to 0.49 W/(m K) along a, 1.31 along b and 0.69 along c. The lowest isn't settled, since much of it is tunnelling between modes, which this method overestimates across weakly bound layers or chains.", "The heat capacity is 1.51 MJ/(m³ K). In displacements as large as classical thermal motion's, the cubic forces are 31% of the harmonic ones. The strongest bonds set that figure, which says little of a loosely held atom. Over all the modes, most of which carry little heat, the phonons' widths are on average 4.5% of their frequencies, and would be 2.8% without four-phonon scattering. Four-phonon collisions make 25% of the scattering of those that carry the heat.", "Half of the heat is carried by phonons below 37 cm⁻¹, and nine tenths below 93, in a spectrum that reaches 191 and whose widest gap runs from 97 to 117. Half is carried by free paths of over 6.2 nm, in modes that hold 2.3% of the heat capacity. Half is carried by phonons that are faster than 1.5 km/s, and half by those that live longer than 4.1 ps. These medians follow whichever modes still carry the heat, so more scattering can raise them.", "By frequency, in steps of 20 cm⁻¹ from zero, the shares of the heat are 24, 31, 19, 13, 3, 0, 2 and 4%, with 3% above 160. By branch, counted from the lowest at each wavevector, the first 6 carry 22, 17, 17, 5, 6 and 7%, and the other 18 together 26%.", "These are the 8 modes with the largest shares of the heat on this mesh of 1,275 wavevectors, each with its number of equivalent wavevectors, its frequency, speed and lifetime, and their joint share: branch 3 at q = (0, 1/17, 0), ×2, 17 cm⁻¹, 3.5 km/s, 36 ps, 3.0%; branch 3 at q = (0, 0, 1/15), ×2, 12 cm⁻¹, 2.5 km/s, 39 ps, 1.7%; branch 3 at q = (1/5, 1/17, 1/15), ×8, 28 cm⁻¹, 3.0 km/s, 7.3 ps, 1.6%; branch 3 at q = (0, 1/17, 1/15), ×4, 25 cm⁻¹, 3.5 km/s, 10 ps, 1.6%; branch 2 at q = (0, 1/17, 0), ×2, 11 cm⁻¹, 2.3 km/s, 41 ps, 1.5%; branch 3 at q = (1/5, 0, 0), ×2, 17 cm⁻¹, 2.8 km/s, 18 ps, 1.3%; branch 1 at q = (0, 0, 1/15), ×2, 9 cm⁻¹, 1.8 km/s, 52 ps, 1.2%; branch 1 at q = (1/5, 1/17, 1/15), ×8, 12 cm⁻¹, 1.7 km/s, 16 ps, 1.2%. The modes nearest Γ also stand for the longer waves that the mesh misses, so their shares, and those of the lowest frequencies, depend on the mesh. The four-phonon rates are sampled at random, so the lifetime and share of a mode that is scattered mostly that way can be far off.", "It would be 39% higher without four-phonon scattering, 1% higher with one isotope of each element, and 2% lower by relaxation times, which treat every collision as resisting the flow. Tunnelling between modes gives 12% of it, or 0.10 W/(m K), which is left out of the shares of the heat above. Tunnelling isn't calculated again for any figure in grains, with one isotope or without four-phonon scattering. Our own correction for the longest sound waves, which phono3py's mesh samples poorly, gives 8% of the conductivity. In grains of 100 nm, whose walls scatter every phonon, it is 0.73 W/(m K), or 88% as much.", "At 600 K its phonons are strongly damped. Heat then also shifts their frequencies, which is left out, and can change the value by a third or more.", "A separate calculation of its harmonic spectrum, by frozen waves, found no imaginary mode at its own wavevectors.", "The remaining notes are on the crystal's structure and ground state.", "At its size, the gap in r²SCAN+rVV10 is typically 20 to 40% too narrow, by our tests, and can be under half the real one."]}, "run_times": {"this_property": ["Drawing of randomly displaced supercells: 1 s on 4 vCPUs (Intel Xeon).", "r²SCAN+rVV10 single point, 144 runs: from 12 s (24 atoms, 12 k-points) to 2.4 min (40 atoms, 8 k-points) on 16 vCPUs, summing to 84 min.", "r²SCAN DFPT permittivity and Born charges with their ground state (8 atoms, 100 k-points, 1,008-point k-mesh for the field's response in a reduced basis): 3.1 min on 16 vCPUs (Intel Xeon).", "phono3py and FourPhonon, phonon Boltzmann transport with three-phonon scattering and randomly sampled four-phonon processes, after a fit of force constants to given forces (8 atoms, 1,275 three-phonon q-points): 2.9 min on 16 vCPUs (Intel Xeon).", "Together these used 24 vCPU-hours."]}}